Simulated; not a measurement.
{"formula": "Sr2PdPtIn4", "space_group": "Amm2", "property": "orbital make-up of the electronic states", "method": {"name": "r²SCAN, with Löwdin's projections of the states", "program": "our DFT code", "known_error": "In our tests on 61 crystals, our DFT code and VASP agreed within 0.05 eV on a centre and 1 point on a share nine times in ten, but another choice of orbitals often changes a share by 10 to 60% of itself, and typically moves a centre by 0.1 eV, or by 0.3 for an early metal's d and 0.7 for a metal's p."}, "notes": ["Our DFT code projects the states on free atoms' orbitals, made orthogonal by Löwdin's method, and our own script averages over energy, so counts and shares are approximate.", "A shell's centre is the mean energy of the middle 80% of its filled states, over all its element's atoms, and its marks are the means around their 10% and 90% points. Its count includes its share of the bonds, so a formally empty shell has one too.", "Energies are from the Fermi level, and states are counted down to −12 eV, or −17 for In 5s and In 5p. A shell may have gaps between its marks, so its centre is a mean and needn't be a level. Weight in a distant band can pull a mark far out, and the centre too.", "Densities of states are of both spins, and are converged to about 5%, except beside narrow peaks and in dips. Those at the Fermi level are averaged over about 0.1 eV, so beside a steep edge they take in its tail.", "The rest of the states lies in shells that aren't named, such as most elements' outer s, or in no orbital, as between the atoms. Most metals' empty p shells aren't projected on, so their neighbours' counts and shares take in part of that weight.", "The empty d shell of Sr is projected on for the shares, and not for the counts.", "The d shell of Sr is wide enough to take in part of the neighbours' states, so its weight at the Fermi level can be too high.", "These states are calculated without spin–orbit coupling, which would split In 5p and Pt 5d."], "values": {"filled_shells": {"Pd 4d": {"electrons_per_atom": 9.4, "centre_eV": -3.2, "lower_mark_eV": -4.2, "upper_mark_eV": -2.2}, "Pt 5d": {"electrons_per_atom": 9.2, "centre_eV": -3.23, "lower_mark_eV": -4.4, "upper_mark_eV": -2.0}, "In 5s": {"electrons_per_atom": 1.3, "centre_eV": -5.63, "lower_mark_eV": -8.0, "upper_mark_eV": -1.6}, "In 5p": {"electrons_per_atom": 2.3, "centre_eV": -2.62, "lower_mark_eV": -6.3, "upper_mark_eV": -0.4}}, "states_at_the_fermi_level_per_eV_per_atom": 0.41, "mean_states_per_eV_per_atom_in_ranges_from_the_fermi_level": {"−1.5 to 0 eV": 0.43, "−0.3 to 0 eV": 0.38, "0 to 0.3 eV": 0.43, "0 to 1.5 eV": 0.36}, "shares_at_the_fermi_level_percent": {"In 5p": 53, "Sr 4d": 21, "In 5s": 7, "Pt 5d": 6, "Pd 4d": 4, "the rest": 9}, "states_at_the_fermi_level_per_eV_per_atom_of_its_element": {"Sr 4d": 0.34, "Pd 4d": 0.15, "Pt 5d": 0.2, "In 5s": 0.061, "In 5p": 0.44}}, "structure": {"cell": {"a": 7.938, "b": 4.508, "c": 11.015}, "sites": [["Sr", "2a", 0, 0, 0], ["Sr", "2b", 0.5, 0, 0.1197], ["Pd", "2a", 0, 0, 0.2791], ["Pt", "2b", 0.5, 0, 0.839], ["In", "4c", 0.1959, 0, 0.7123], ["In", "4c", 0.3046, 0, 0.4057]], "relaxed_in": "r²SCAN", "starting_structure": "a calculated one from the Open Quantum Materials Database"}, "ground_state": {"method": "r²SCAN", "program": "our DFT code", "energy_above_hull_meV_per_atom": 2, "magnetic_order": "none"}, "notes_on_the_results": {"notes": ["Within 1.5 eV of the Fermi level the density of states, per eV and atom and averaged over about 0.1 eV, is highest (0.56) at −1.00 eV. Within 1.5 eV of the Fermi level it is lowest (0.28) at +1.05 eV."]}, "run_times": {"this_property": ["Our DFT code, r²SCAN single point with density of states, 2 runs (8 atoms, 405 k-points, 2,304-point k-mesh for the density of states): 50 to 57 s each on 16 vCPUs (AMD EPYC).", "Of these, the runs added for the analysis of the shells (methods run: r²SCAN) used 13 vCPU-minutes.", "Of these, the runs added for the analysis of the Fermi level (methods run: r²SCAN) used 15 vCPU-minutes.", "A calculation may also rest on runs that weren't added for it."]}}